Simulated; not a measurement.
{"formula": "Lu2O3", "space_group": "R-3c", "property": "Seebeck coefficient against doping and temperature", "of": {"carriers": "holes"}, "method": {"name": "Boltzmann equation at a constant relaxation time, on r²SCAN's bands with spin–orbit coupling", "program": "The DFT code and BoltzTraP2 26.3.1", "known_error": "In our only tests with gaps over 1 eV in r²SCAN, on three oxides and TiCoSb, whose gaps reach 2.2 eV, it fell short of all 14 measured coefficients, typically by a third."}, "notes": ["r²SCAN puts lutetium's filled 4f level too high, which may make the holes too heavy. In our tests on 66 wide-gap oxides of Lu, their conductivity mass in r²SCAN was typically 1.5 times that on HSE06's bands, and in 20 it was over twice that.", "BoltzTraP2 interpolated the bands from 88 k-points that symmetry leaves distinct, and misses further points near the edges by about 1 meV.", "Each mass is that of one parabolic band with as many holes and the same conductivity or Seebeck coefficient.", "The values without an axis are for grains of all orientations side by side.", "While one sign of carrier conducts, the coefficient depends on how the relaxation time changes with energy, and not on its length. The second set of values has scattering in proportion to the density of states, which in doped crystals missed measurements by more, nearly always falling short, and sometimes had the wrong sign.", "Doping only moves the Fermi level in the static crystal's bands, which is crude at 10²¹ per cm³. Phonon drag and polarons are left out, and whether the crystal can be so doped or so heated isn't calculated.", "The remaining notes are on the crystal's structure and ground state.", "The gap in r²SCAN is typically 20 to 30% too narrow, by our tests."], "caution": "Some of these results are doubtful; see the notes after them.", "structure": {"cell": {"a": 5.631, "c": 14.852}, "sites": [["Lu", "12c", 0, 0, 0.1426], ["O", "18e", 0.2946, 0, 0.25]], "relaxed_in": "r²SCAN", "starting_structure": "a calculated one from the Alexandria database"}, "values": {"net_doping_per_cm3": [1e+18, 1e+19, 1e+20, 1e+21], "seebeck_coefficient_microvolt_per_K": {"300 K": [668, 471, 282, 132], "600 K": [792, 594, 398, 212], "900 K": [850, 652, 454, 260]}, "seebeck_coefficient_with_scattering_by_density_of_states_microvolt_per_K": {"300 K": [565, 368, 183, 56], "600 K": [694, 496, 300, 122], "900 K": [766, 568, 370, 179]}, "seebeck_coefficient_by_axis_microvolt_per_K": {"a": {"300 K": [663, 466, 276, 120], "600 K": [778, 580, 383, 198], "900 K": [839, 641, 443, 250]}, "c": {"300 K": [680, 483, 297, 155], "600 K": [817, 619, 422, 236], "900 K": [866, 667, 469, 274]}}, "conductivity_over_relaxation_time_1e18_per_ohm_m_s": {"300 K": [0.0065, 0.065, 0.63, 5.3], "600 K": [0.0043, 0.043, 0.43, 3.9], "900 K": [0.003, 0.03, 0.29, 2.8]}, "conductivity_over_relaxation_time_by_axis_1e18_per_ohm_m_s": {"a": {"300 K": [0.0068, 0.068, 0.65, 5.2], "600 K": [0.0042, 0.041, 0.41, 3.6], "900 K": [0.0027, 0.027, 0.26, 2.4]}, "c": {"300 K": [0.006, 0.06, 0.58, 5.3], "600 K": [0.0047, 0.047, 0.47, 4.5], "900 K": [0.0036, 0.036, 0.35, 3.4]}}, "fermi_level_below_the_valence_band_top_eV": {"300 K": [-0.13, -0.07, -0.01, 0.08], "600 K": [-0.34, -0.22, -0.1, 0.03], "900 K": [-0.59, -0.41, -0.23, -0.05]}, "conductivity_mass_in_electron_masses": {"300 K": [4.3, 4.3, 4.5, 5.4], "600 K": [6.5, 6.5, 6.6, 7.3], "900 K": [9.5, 9.5, 9.6, 10]}, "seebeck_mass_in_electron_masses": {"300 K": [3.9, 3.9, 4.1, 5.1], "600 K": [5.1, 5.1, 5.1, 5.3], "900 K": [5.3, 5.3, 5.3, 5.3]}, "highest_power_factor_over_relaxation_time_1e10_W_per_m_K2_s": {"300 K": 9.1, "600 K": 17, "900 K": 19}, "doping_at_that_power_factor_per_cm3": {"300 K": 1e+21, "600 K": 1e+21, "900 K": 1e+21}, "seebeck_coefficient_at_that_power_factor_microvolt_per_K": {"300 K": 132, "600 K": 212, "900 K": 260}, "gap_of_these_bands_eV": 4.37}, "ground_state": {"method": "r²SCAN", "program": "dft", "energy_above_hull_meV_per_atom": 44, "magnetic_order": "none"}, "notes_on_the_results": {"notes": ["The bands have a gap of 4.37 eV, against a gap of 4.60 eV without spin–orbit coupling.", "Within 0.3 eV of their top, the valence bands have maxima at Γ (one valley), at Γ (one valley, 0.16 eV lower), at Γ (one valley, 0.21 eV lower), at the zone-boundary point k = (0.5, 0, 0.5) (3 valleys, 0.26 eV lower) and further off at other points. Here k is in the reciprocal axes of the conventional cell. Valleys with a barrier of under 15 meV between them count as one.", "The highest power factor is sought among the dopings of 10¹⁷ to 10²¹ per cm³ that give the coefficient the carriers' own sign, and leave the Fermi level within 0.5 eV of the gap. At 300, 600 and 900 K it is still rising at one of those limits.", "The remaining notes are on the crystal's structure and ground state.", "The crystal lies 44 meV per atom above another structure of this formula, a measured one (COD 1537844) in space group Ia-3."]}, "run_times": {"this_property": ["r²SCAN+SOC single point with band energies, 3 runs (10 atoms, 4×4×4 k-mesh): from 10 s (bands at 44 k-points) to 14 s (bands at 46 k-points) on 16 vCPUs (AMD EPYC), summing to 34 s.", "BoltzTraP2, band interpolation and Boltzmann transport (10 atoms, 19 bands, 88 irreducible k-points): 9 s on 4 vCPUs (Intel Xeon).", "BoltzTraP2, band interpolation and search for valleys (10 atoms, 19 bands, 88 irreducible k-points): 3 s on 4 vCPUs (Intel Xeon).", "Together these used 9.9 vCPU-minutes."]}}